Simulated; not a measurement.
{"material": "Nb₃Ga₂ on GaAs(110)", "family": "metallic compounds on III–V and II–VI semiconductors", "design": {"semiconductor": "GaAs", "face": "(110)", "contact": "Nb3Ga2"}, "name": "Nb₃Ga₂ on GaAs(110)", "semiconductor": "GaAs", "semiconductor_face": "(110)", "contact": "Nb3Ga2", "contact_structure": "relaxed from COD 1523839", "contact_space_group": "P4/mbm", "spin": "none, so any magnetic order is left out", "terminating_element": null, "segregated_element": null, "method": "Periodic cells of alternating semiconductor and contact, each with two interfaces and its own orientation of the contact, which takes the strain. The learned potential PET-MAD chose each cell's endings and arrangement. Our DFT code then relaxed all but the semiconductor's middle in r²SCAN (PAW, 480 eV). A barrier joins r²SCAN's Fermi level to the bulk's HSE06 band edges through the electrostatic potential in that middle, with spin–orbit coupling in the valence edge. It and the interface energy are means of the cell's two interfaces. The interface energy is against the bulk semiconductor and the strained contact, whose strain energy is the learned potential's, at the chemical potentials given, which are in the middle of any range that is left free, and against the pure element for any added atoms. That with no reservoir has each cell at the potentials that favour it least, of those that the two crystals allow. A relaxation has settled once its forces are under 0.12 eV/Å and the next step promises under 0.03 eV, or once they are under 0.35 eV/Å and two steps have gained under 0.03 eV.", "check_against_measurements": {"summary": "This method failed its comparison with measurements on such contacts. Against 47 published barriers of cleanly laid contacts on III–V crystals, nearly all pure metals and two on an antimony-covered face, it was 0.30 eV off (root mean square), and 0.19 eV too low on average. The difference between two contacts on one crystal was 0.22 eV off, which is worse than the 0.17 eV of predicting none, though the difference between two semiconductors under one metal did beat that. These compounds, the ordered alloys and interface energies are unchecked. So these values are this method's, and aren't known to be a real contact's.", "properties": {}}, "notes": ["with one cell, the barrier is that of the arrangement found, and another search could give a different one", "arsenic's chemical potential is against its layers as r²SCAN relaxed them, which lie much further apart than in grey arsenic", "every interface is clean and at 0 K; the search lets the outer 3 to 4 Å of each crystal mix, which for a reactive metal can take up most or all of the contact, as that may be only 11 Å thick", "the search is short and can miss the lowest arrangement, and the barriers have no image lowering or band bending", "the k-mesh is shifted to leave out the zone's centre, so states at a band's very edge aren't sampled; a negative barrier means that the Fermi level lies in the band, and its size is rough", "VASP supplied the band edges' small steps from the k-mesh to the true extrema, and the spin–orbit shift"], "electron_barrier_eV": 0.41, "hole_barrier_eV": 0.82, "hse06_band_gap_eV": 1.23, "interface_energy_J_per_m2": 1.21, "interface_energy_with_no_reservoir_J_per_m2": 1.28, "values_are": "means over the cells", "cells_without_a_result": 0, "barrier_standard_error_eV": 0.14, "barrier_standard_error_is": "from the 0.14 eV by which such a contact's cells usually scatter", "chemical_potentials_against_the_elements_eV": {"Ga": -0.45, "As": -0.45, "Nb": -0.45}, "cells": [{"contact_face": "(110)", "contact_strains_percent": [0.6, -1.1], "area_angstrom2": 68.2, "formula": "As45Ga73Nb40", "electron_barrier_eV": 0.41, "hole_barrier_eV": 0.82, "interface_energy_J_per_m2": 1.21, "k_mesh": [4, 4, 1], "largest_force_eV_per_angstrom": 0.081, "relaxation_settled": true, "thickest_mixed_layer_angstrom": 0.0, "contact_atoms": 68, "contact_atoms_over_3.6_angstrom_from_the_semiconductors": 48, "structure_from_the_learned_potential": {"lattice_angstrom": [[4.01, 5.671, 0.0], [-8.019, 5.671, 0.0], [-2.024, -0.008, 46.819]], "species": ["Nb", "Nb", "Nb", "Nb", "Nb", "Nb", "Nb", "Nb", "Ga", "Ga", "Nb", "Nb", "Nb", "Nb", "Ga", "Ga", "Ga", "Ga", "As", "Ga", "As", "As", "Ga", "Ga", "Ga", "As", "Ga", "As", "Ga", "As", "As", "As", "As", "Ga", "Ga", "Ga", "Ga", "Ga", "Ga", "As", "As", "As", "Ga", "As", "Ga", "As", "Ga", "As", "Ga", "As", "Ga", "As", "Ga", "As", "Ga", "As", "Ga", "As", "Ga", "As", "Ga", "As", "Ga", "As", "Ga", "As", "Ga", "As", "Ga", "As", "Ga", "As", "Ga", "As", "Ga", "As", "Ga", "As", "Ga", "As", "Ga", "As", "Ga", "As", "As", "As", "As", "Ga", "Ga", "Ga", "Ga", "Ga", "Ga", "As", "As", "As", "As", "Ga", "As", "Ga", "As", "Ga", "Ga", "Ga", "As", "As", "Ga", "As", "Ga", "Ga", "Ga", "Ga", "Nb", "Nb", "Nb", "Nb", "Ga", "Ga", "Nb", "Nb", "Nb", "Nb", "Nb", "Nb", "Nb", "Nb", "Ga", "Ga", "Ga", "Ga", "Ga", "Ga", "Nb", "Nb", "Nb", "Nb", "Ga", "Ga", "Nb", "Nb", "Nb", "Nb", "Nb", "Nb", "Nb", "Nb", "Ga", "Ga", "Ga", "Ga", "Ga", "Ga", "Nb", "Nb", "Nb", "Nb", "Ga", "Ga"], "cartesian_positions_angstrom": [[-4.896, 3.913, -19.298], [-2.917, 6.713, -19.256], [-3.889, 9.581, -18.528], [-5.89, 6.731, -18.515], [-1.911, 3.887, -18.477], [0.117, 6.747, -18.473], [-0.901, 1.067, -17.81], [1.101, 3.916, -17.769], [-1.892, 8.194, -17.389], [-3.949, 5.277, -17.278], [-4.222, 7.66, -16.217], [-3.56, 2.885, -16.195], [-6.346, 4.876, -16.183], [-1.608, 5.844, -16.18], [1.118, 1.853, -16.129], [-4.934, 10.2, -16.1], [1.051, 5.974, -15.966], [-0.914, 3.255, -15.964], [-1.909, 8.181, -14.738], [-3.717, 5.138, -14.545], [-1.839, 1.763, -14.104], [-5.649, 6.876, -14.057], [-4.039, 11.344, -14.045], [-0.697, 5.221, -13.918], [-1.954, 8.636, -12.182], [-3.953, 4.366, -12.104], [-5.953, 8.436, -12.015], [-4.03, 9.957, -12.014], [-2.099, 2.826, -11.878], [0.01, 4.13, -11.921], [-1.981, 7.139, -10.159], [-6.021, 7.055, -10.004], [1.994, 7.04, -9.956], [-3.972, 5.702, -10.058], [-0.019, 5.675, -9.984], [-4.02, 11.308, -9.976], [-1.983, 8.489, -8.058], [-6.017, 8.507, -8.008], [-2.019, 2.843, -7.991], [-4.004, 4.274, -8.048], [-0.012, 4.243, -8.007], [-3.999, 9.894, -8.0], [-4.01, 5.671, -6.015], [-2.005, 7.088, -6.015], [0.0, 0.0, -6.015], [-6.015, 7.088, -6.015], [0.0, 5.671, -6.015], [-2.005, 1.418, -6.015], [-2.005, 8.506, -4.01], [-4.01, 4.253, -4.01], [2.005, 2.835, -4.01], [-4.01, 9.924, -4.01], [-2.005, 2.835, -4.01], [0.0, 4.253, -4.01], [-4.01, 5.671, -2.005], [-2.005, 7.088, -2.005], [0.0, 0.0, -2.005], [-6.015, 7.088, -2.005], [0.0, 5.671, -2.005], [-2.005, 1.418, -2.005], [-2.005, 8.506, 0.0], [-4.01, 4.253, 0.0], [2.005, 2.835, 0.0], [-4.01, 9.924, 0.0], [-2.005, 2.835, 0.0], [0.0, 4.253, 0.0], [-4.01, 5.671, 2.005], [-2.005, 7.088, 2.005], [0.0, 0.0, 2.005], [-6.015, 7.088, 2.005], [0.0, 5.671, 2.005], [-2.005, 1.418, 2.005], [-2.005, 8.506, 4.01], [-4.01, 4.253, 4.01], [2.005, 2.835, 4.01], [-4.01, 9.924, 4.01], [-2.005, 2.835, 4.01], [0.0, 4.253, 4.01], [-4.01, 5.671, 6.015], [-2.005, 7.088, 6.015], [0.0, 0.0, 6.015], [-6.015, 7.088, 6.015], [0.0, 5.671, 6.015], [-2.005, 1.418, 6.015], [-4.004, 4.221, 7.997], [-4.026, 9.912, 8.007], [0.001, 4.269, 8.046], [-6.033, 8.511, 7.992], [-2.012, 8.505, 8.008], [-1.988, 2.816, 8.059], [-4.029, 5.632, 9.974], [-4.036, 11.342, 9.984], [0.028, 5.695, 10.056], [-6.033, 7.036, 9.957], [-2.019, 7.049, 10.002], [2.019, 7.132, 10.159], [-4.008, 9.795, 11.924], [-6.117, 8.494, 11.878], [-4.039, 4.277, 12.012], [-1.952, 8.427, 12.014], [0.044, 4.359, 12.106], [-1.964, 2.955, 12.184], [3.293, 5.214, 13.918], [-4.062, 5.666, 14.038], [-1.664, 6.861, 14.058], [-5.869, 7.426, 14.099], [0.273, 5.131, 14.544], [-1.928, 2.501, 14.738], [-4.951, 8.917, 15.965], [-6.991, 5.971, 15.972], [-4.952, 4.527, 16.102], [-2.916, 7.51, 16.134], [2.384, 5.838, 16.178], [-2.355, 4.868, 16.182], [0.426, 2.879, 16.196], [-0.233, 7.654, 16.215], [0.042, 5.272, 17.278], [-1.915, 2.514, 17.392], [-2.929, 9.58, 17.763], [-4.932, 6.73, 17.814], [0.094, 1.069, 18.476], [2.076, 3.88, 18.48], [-1.899, 6.723, 18.518], [-3.91, 3.903, 18.529], [1.072, 6.705, 19.26], [-0.907, 3.907, 19.298], [-3.916, 8.154, 19.729], [-5.937, 5.306, 19.735], [1.102, 4.597, 20.965], [-0.913, 1.755, 20.953], [-0.916, 6.026, 20.982], [-2.922, 3.174, 20.972], [-4.325, 10.553, 20.963], [-6.33, 7.719, 20.96], [-1.513, 8.57, 20.966], [-3.517, 5.729, 20.958], [-3.921, 8.143, 22.186], [-5.926, 5.307, 22.191], [1.096, 6.723, 22.682], [-0.911, 3.885, 22.676], [2.098, 3.89, 23.408], [0.09, 1.057, 23.403], [-1.917, 6.728, 23.417], [-3.918, 3.89, 23.412], [-2.915, 9.555, 24.144], [-4.918, 6.722, 24.137], [0.089, 5.308, 24.631], [-1.916, 2.472, 24.635], [-2.918, 7.423, 25.868], [-4.911, 4.597, 25.856], [-4.926, 8.843, 25.848], [-6.928, 6.026, 25.839], [-0.316, 7.72, 25.863], [-2.318, 4.881, 25.86], [2.499, 5.728, 25.863], [0.492, 2.899, 25.857], [0.081, 5.308, 27.086], [-1.913, 2.479, 27.092]]}, "structure_relaxed_in_r2scan": {"lattice_angstrom": [[4.01, 5.671, 0.0], [-8.019, 5.671, 0.0], [-2.01, -0.018, 46.789]], "species": ["Nb", "Nb", "Nb", "Nb", "Nb", "Nb", "Nb", "Nb", "Ga", "Ga", "Nb", "Nb", "Nb", "Nb", "Ga", "Ga", "Ga", "Ga", "As", "Ga", "As", "As", "Ga", "Ga", "Ga", "As", "Ga", "As", "Ga", "As", "As", "As", "As", "Ga", "Ga", "Ga", "Ga", "Ga", "Ga", "As", "As", "As", "Ga", "As", "Ga", "As", "Ga", "As", "Ga", "As", "Ga", "As", "Ga", "As", "Ga", "As", "Ga", "As", "Ga", "As", "Ga", "As", "Ga", "As", "Ga", "As", "Ga", "As", "Ga", "As", "Ga", "As", "Ga", "As", "Ga", "As", "Ga", "As", "Ga", "As", "Ga", "As", "Ga", "As", "As", "As", "As", "Ga", "Ga", "Ga", "Ga", "Ga", "Ga", "As", "As", "As", "As", "Ga", "As", "Ga", "As", "Ga", "Ga", "Ga", "As", "As", "Ga", "As", "Ga", "Ga", "Ga", "Ga", "Nb", "Nb", "Nb", "Nb", "Ga", "Ga", "Nb", "Nb", "Nb", "Nb", "Nb", "Nb", "Nb", "Nb", "Ga", "Ga", "Ga", "Ga", "Ga", "Ga", "Nb", "Nb", "Nb", "Nb", "Ga", "Ga", "Nb", "Nb", "Nb", "Nb", "Nb", "Nb", "Nb", "Nb", "Ga", "Ga", "Ga", "Ga", "Ga", "Ga", "Nb", "Nb", "Nb", "Nb", "Ga", "Ga"], "cartesian_positions_angstrom": [[-4.916, 3.922, -19.266], [-2.93, 6.732, -19.252], [-3.902, 9.588, -18.518], [-5.901, 6.742, -18.506], [-1.946, 3.898, -18.481], [0.093, 6.766, -18.473], [-0.922, 1.08, -17.795], [1.089, 3.925, -17.699], [-1.918, 8.181, -17.38], [-3.944, 5.305, -17.267], [-4.222, 7.689, -16.171], [-3.601, 2.905, -16.188], [-6.326, 4.846, -16.14], [-1.609, 5.854, -16.137], [1.116, 1.847, -16.106], [-4.938, 10.24, -16.081], [1.041, 5.998, -15.973], [-0.946, 3.237, -15.945], [-1.904, 8.16, -14.722], [-3.703, 5.134, -14.519], [-1.878, 1.753, -14.094], [-5.688, 6.824, -14.019], [-4.048, 11.373, -14.016], [-0.637, 5.203, -13.931], [-1.948, 8.616, -12.223], [-3.947, 4.36, -12.099], [-5.943, 8.43, -12.018], [-4.022, 9.952, -12.003], [-2.08, 2.823, -11.887], [0.026, 4.127, -11.908], [-1.982, 7.144, -10.154], [-6.007, 7.057, -10.0], [1.996, 7.046, -9.948], [-3.968, 5.701, -10.059], [-0.019, 5.675, -9.99], [-4.015, 11.318, -9.982], [-1.979, 8.488, -8.069], [-6.017, 8.508, -8.019], [-2.019, 2.842, -7.997], [-4.0, 4.277, -8.044], [-0.01, 4.247, -8.004], [-3.995, 9.9, -8.0], [-4.01, 5.671, -6.015], [-2.005, 7.088, -6.015], [0.0, 0.0, -6.015], [-6.015, 7.088, -6.015], [0.0, 5.671, -6.015], [-2.005, 1.418, -6.015], [-2.005, 8.506, -4.01], [-4.01, 4.253, -4.01], [2.005, 2.835, -4.01], [-4.01, 9.924, -4.01], [-2.005, 2.835, -4.01], [0.0, 4.253, -4.01], [-4.01, 5.671, -2.005], [-2.005, 7.088, -2.005], [0.0, 0.0, -2.005], [-6.015, 7.088, -2.005], [0.0, 5.671, -2.005], [-2.005, 1.418, -2.005], [-2.005, 8.506, 0.0], [-4.01, 4.253, 0.0], [2.005, 2.835, 0.0], [-4.01, 9.924, 0.0], [-2.005, 2.835, 0.0], [0.0, 4.253, 0.0], [-4.01, 5.671, 2.005], [-2.005, 7.088, 2.005], [0.0, 0.0, 2.005], [-6.015, 7.088, 2.005], [0.0, 5.671, 2.005], [-2.005, 1.418, 2.005], [-2.005, 8.506, 4.01], [-4.01, 4.253, 4.01], [2.005, 2.835, 4.01], [-4.01, 9.924, 4.01], [-2.005, 2.835, 4.01], [0.0, 4.253, 4.01], [-4.01, 5.671, 6.015], [-2.005, 7.088, 6.015], [0.0, 0.0, 6.015], [-6.015, 7.088, 6.015], [0.0, 5.671, 6.015], [-2.005, 1.418, 6.015], [-3.998, 4.229, 8.002], [-4.024, 9.916, 8.005], [0.007, 4.275, 8.045], [-6.031, 8.51, 8.0], [-2.011, 8.506, 8.021], [-1.983, 2.815, 8.071], [-4.021, 5.643, 9.987], [-4.034, 11.342, 9.994], [0.036, 5.697, 10.063], [-6.029, 7.044, 9.952], [-2.003, 7.054, 10.003], [2.022, 7.141, 10.157], [-3.989, 9.794, 11.914], [-6.096, 8.49, 11.893], [-4.03, 4.275, 12.008], [-1.94, 8.423, 12.024], [0.054, 4.354, 12.104], [-1.955, 2.938, 12.23], [3.362, 5.194, 13.94], [-4.062, 5.692, 14.025], [-1.692, 6.814, 14.028], [-5.901, 7.415, 14.1], [0.293, 5.126, 14.527], [-1.916, 2.477, 14.729], [-4.968, 8.894, 15.954], [-6.99, 5.988, 15.986], [-4.949, 4.561, 16.094], [-2.906, 7.506, 16.118], [2.389, 5.842, 16.146], [-2.328, 4.833, 16.15], [0.395, 2.895, 16.195], [-0.224, 7.679, 16.181], [0.054, 5.293, 17.278], [-1.929, 2.497, 17.391], [-2.934, 9.584, 17.711], [-4.944, 6.738, 17.808], [0.082, 1.083, 18.486], [2.053, 3.885, 18.492], [-1.902, 6.729, 18.518], [-3.912, 3.904, 18.529], [1.07, 6.717, 19.264], [-0.914, 3.907, 19.278], [-3.918, 8.175, 19.71], [-5.955, 5.297, 19.718], [1.093, 4.594, 20.968], [-0.911, 1.766, 20.956], [-0.931, 6.024, 20.978], [-2.926, 3.191, 20.972], [-4.332, 10.562, 20.954], [-6.328, 7.719, 20.945], [-1.519, 8.571, 20.952], [-3.536, 5.743, 20.926], [-3.929, 8.146, 22.173], [-5.93, 5.316, 22.177], [1.089, 6.728, 22.667], [-0.917, 3.891, 22.674], [2.087, 3.895, 23.398], [0.085, 1.062, 23.394], [-1.919, 6.732, 23.41], [-3.928, 3.894, 23.406], [-2.92, 9.56, 24.13], [-4.923, 6.726, 24.137], [0.086, 5.315, 24.627], [-1.923, 2.475, 24.631], [-2.913, 7.434, 25.848], [-4.919, 4.592, 25.835], [-4.929, 8.86, 25.83], [-6.943, 6.021, 25.825], [-0.311, 7.717, 25.861], [-2.325, 4.889, 25.852], [2.481, 5.741, 25.876], [0.488, 2.898, 25.85], [0.064, 5.294, 27.085], [-1.909, 2.5, 27.093]]}}], "notes_on_the_results": {"notes": ["the search could add or remove atoms at the chemical potentials given, as if from a reservoir, and the interface energy includes what that gained; had the two crystals been their only source, with pure elements left over, the same cells would give 1.28 J/m², or less if those elements reacted in turn", "the calculated gap is 0.2 to 0.4 eV narrower than the measured one"]}, "run_times": ["structure search with the learned potential PET-MAD, 2 runs (153 to 158 atoms): 747 to 822 s each on 16 vCPUs (AMD EPYC).", "r²SCAN relaxation in our DFT code (158 atoms): 207 s on 16 vCPUs (AMD EPYC).", "r²SCAN single point in our DFT code (158 atoms): 849 s on 60 vCPUs (Intel Xeon)."]}